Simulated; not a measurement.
{"formula": "Cr3C", "space_group": "Pnma", "property": "surface energy and work function", "of": {"face": "(0 1 0)", "termination": "Cr, with CrC at 1.27 Å beneath it as cut"}, "method": {"name": "r²SCAN on a slab", "program": "dft", "known_error": "In our r²SCAN tests on four faces of Fe and Ni, work functions were 0.25 to 1.0 eV too low, and Fe's mean surface energy matched measurement; other magnets' are untested."}, "notes": ["The slab was started in the crystal's magnetic order, and no other was tried at the face.", "The surface stress is rough: in our test on one face of a metal, it went from 0.8 to 1.9 N/m with the mesh and the thickness.", "The moments are sizes, for each element's outermost atoms, however deep those lie. Each is within a sphere whose radius is about 0.4 of its atom's shortest bond, so a change in that bond at the face changes the value by that alone.", "The cut breaks 59.1 Cr–Cr (2.43 to 2.54 Å) and 16.9 Cr–C (2.29 Å) bonds per nm², for the two new faces together.", "The slab is bare and stoichiometric. A learned potential (PET-OMat) chose its cut and starting positions, from which r²SCAN relaxed it. A reconstruction may have been missed, and no other thickness was tried.", "The remaining notes are on the crystal's structure and ground state.", "r²SCAN puts the magnetic metals Cr, Fe and Co too low in energy beside many of their compounds, so one that has been made can seem unstable, most of all where that element is among its competing phases.", "r²SCAN can give a metal moments that are too large, or that the real one lacks, and can choose the wrong order."], "structure": {"cell": {"a": 5.195, "b": 6.581, "c": 4.559}, "sites": [["Cr", "4c", 0.0272, 0.25, 0.1538], ["Cr", "8d", 0.1764, 0.0571, 0.6594], ["C", "4c", 0.3744, 0.25, 0.9326]], "relaxed_in": "r²SCAN", "starting_structure": "a calculated one from the Materials Project", "slab": {"atoms": 32, "thickness_A": 13.2, "surface_cell": {"a": 4.56, "b": 5.19, "gamma": 90.0}}}, "values": {"surface_energy_J_per_m2": 2.58, "work_function_eV": 4.18, "tensile_surface_stress_averaged_over_directions_N_per_m": -0.1, "outer_atoms_move_out_from_slab_middle_A": {"Cr": 0.08}, "moment_within_spheres_of_topmost_atoms_μB": {"Cr": 3.05}, "their_moment_within_spheres_in_the_crystal_μB": {"Cr": 0.65}}, "ground_state": {"method": "r²SCAN", "program": "dft", "energy_above_hull_meV_per_atom": 113, "magnetic_order": "ferrimagnetic"}, "run_times": {"this_property": ["The learned potential PET-OMat, first guess at the structure, which DFT may not use (16 atoms): 8 s on 4 vCPUs (AMD EPYC).", "The learned potential PET-OMat, screening and relaxations of candidate slabs, 4 runs: from 64 s (at most 96 atoms, 1 face) to 3.9 min (at most 96 atoms, 12 faces) on 16 vCPUs (AMD EPYC), summing to 8.1 min.", "r²SCAN relaxation in a fixed cell, with its SCF unconverged (48 atoms, 42 k-points, spin-polarised, cell with vacuum, 2 steps): 41 min on 16 vCPUs (AMD EPYC).", "r²SCAN relaxation in a fixed cell (48 atoms, 42 k-points, spin-polarised, cell with vacuum, 8 steps): 82 min on 32 vCPUs (AMD EPYC).", "r²SCAN relaxation in a fixed cell, 2 runs (32 atoms, spin-polarised, cell with vacuum): 7.8 min (48 k-points, 7 steps) and 12 min (56 k-points, 9 steps) on 16 vCPUs (AMD EPYC).", "r²SCAN single point, 6 runs (spin-polarised): from 2.1 min (16 atoms, 1,485 k-points) to 9.4 min (48 atoms, 99 k-points, cell with vacuum) on 16 vCPUs, summing to 27 min.", "Together these used 69 vCPU-hours.", "These runs were for 3 cuts of its faces together."]}}